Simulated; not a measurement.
{"formula": "GeSeS", "space_group": "P2_1/c", "property": "point defect", "of": {"defect": "Cr on Ge's site"}, "method": {"name": "r²SCAN+rVV10 supercell at one k-point, searched from several starting structures in PBEsol, corrected for its size, and set against HSE06's band edges", "program": "VASP 6.6.1, with our DFT code for the band edges and the permittivity, and pydefect 0.10.1 for the correction", "known_error": "Twenty-nine levels of Ti to Cu, nearly all in tetrahedral semiconductors, were 0.2 eV from measured ones on average, but both in gaps of over 3.5 eV were 0.8 too high; formation energies were 0.5 eV off for Schottky and Frenkel pairs, nearly all in halides, and a like calculation of neutral oxygen vacancies was 0.8 eV off."}, "notes": ["Charges from +2 to −2 were calculated, in a supercell of 48 atoms whose images lie 11.5 Å apart. There, at one mean-value k-point, away from Γ, VASP relaxed 26 defect structures with PBEsol, and then, with r²SCAN+rVV10, the best at each charge that the defect held. A relaxation stops, often at its first step in the second functional, once it is predicted to gain under 4 meV more in the first or 8 meV in the second, and that gain is counted. One that runs out of steps may have up to 50 meV left. The size correction (after Kumagai and Oba) uses a static permittivity of 5.7 to 8.2 by axis.", "Where Cr has a partly filled d or f shell, its levels are less sure, since r²SCAN misplaces such a shell.", "The remaining notes are on the crystal's structure and ground state.", "The gap in r²SCAN+rVV10 is typically 20 to 30% too narrow, by our tests."], "caution": "Some of these results are doubtful; see the notes after them.", "values": {"host_band_gap_eV": 2.61, "stable_charges": [1, 0, -1], "transition_levels": [{"charges": "+1/0", "above_valence_band_eV": 0.31, "below_conduction_band_eV": 2.3}, {"charges": "0/-1", "above_valence_band_eV": 1.51, "below_conduction_band_eV": 1.1}], "formation_energy_with_fermi_level_at_valence_band_top_eV": {"+2": 1.77, "+1": 1.19, "0": 1.5, "-1": 3.01, "-2": 5.84}, "formation_energy_with_fermi_level_in_mid_gap_eV": 1.5, "growth_for_these_energies": {"favours_the_defect": "most", "chemical_potentials_from_elements_at_0_K_eV": {"Cr": -2.43, "Ge": -0.9}, "in_equilibrium_with": ["the phases into which the crystal would decompose, in its place", "elemental Se", "solid GeS₂ from the Materials Project", "solid GeSe₂ from the Materials Project", "solid Cr₂S₃ from the Materials Project"]}, "unpaired_electrons": {"+1": 1, "0": 2, "-1": 3}, "capture_of_a_carrier": {"charge_before": -1, "captures": "hole", "zero_phonon_line_eV": 1.51, "relaxation_energy_eV": 0.52, "mean_phonon_energy_meV": 17, "huang_rhys_factor": null, "classical_barrier_to_nonradiative_capture_eV": 0.47, "emission_peak_if_radiative_eV": 0.99, "emission_width_at_300_K_eV": 0.39}}, "structure": {"cell": {"a": 6.207, "b": 8.434, "c": 5.989, "beta": 99.86}, "sites": [["Ge", "4e", 0.1269, 0.1388, 0.1275], ["Se", "4e", 0.2529, 0.6076, 0.5073], ["S", "4e", 0.2533, 0.1385, 0.4985]], "relaxed_in": "r²SCAN+rVV10", "starting_structure": "a calculated one, made by putting other elements into a structure from the Materials Project or the Crystallography Open Database and relaxing it with the learned potential PET-OMat"}, "ground_state": {"method": "r²SCAN+rVV10", "program": "our DFT code", "energy_above_hull_meV_per_atom": 7, "magnetic_order": "none"}, "notes_on_the_results": {"notes": ["Aligned by the mean electrostatic potential, HSE06's valence-band top lies 0.32 eV below r²SCAN+rVV10's, and its conduction-band bottom 0.32 eV above r²SCAN+rVV10's, whose gap is 1.97 eV with the supercell's settings. Unless it is said below, a deep level stays put while those edges move, so its depth changes by that edge's shift.", "At a charge of +1, with one unpaired electron and 70% of the atoms' spin on one Cr, it has 2 S at 2.13 Å and 2 Se at 2.28 Å, where Ge had 2 S at 2.23 Å and 2 Se at 2.37 Å. At a charge of 0, with two unpaired electrons and 85% of the atoms' spin on one Cr, it has 2 S at 2.18 Å and 2 Se at 2.34 Å, where Ge had 2 S at 2.23 Å and 2 Se at 2.37 Å. At a charge of −1, with three unpaired electrons and 91% of the atoms' spin on one Cr, it has 2 S at 2.28 to 2.33 Å and 3 Se at 2.46 to 2.82 Å, where Ge had 2 S at 2.23 Å and 2 Se at 2.37 Å, and lies 0.8 Å off the site.", "These energies put the crystal 7 meV per atom above its competing phases of other formulas, which is within the functional's error, so it is taken as level with them, which narrows the chemical potentials' range or fixes them.", "At a charge of −1 the defect can capture a hole from the valence-band top, which frees 1.51 eV. The atoms then move, by 12.1 amu^½ Å in mass-weighted distance, and give 0.52 eV to phonons, so the emission peaks at 0.99 eV. Of that relaxation, 0.06 eV is the correction for the cell's size, mostly for the ions' polarisation beyond it. The motion and its forces are only those within the cell. By the forces that set off that motion, the phonons' mean energy is 17 meV, and so the Huang–Rhys factor is 30. That makes the band 0.22 eV wide at half its height in the cold, and 0.39 eV at 300 K. The two states' parabolas cross 0.47 eV up, which is the classical barrier to capture without light. Any error in HSE06's gap passes into these energies. Stiff modes rule the phonons' mean energy, and far softer ones the atoms' motion, so that Huang–Rhys factor can't be trusted. This isn't the light of a transition within Cr's own d or f shells, which wasn't calculated. In our tests in GaN, this method's emission peaks were 0.15 to 0.9 eV too low.", "At a charge of +2, where it isn't stable, the last carriers may be the band's own, which only so small a cell holds near the defect. The level (+1/0) lies inside r²SCAN's own valence band, and would leave the gap if it moved with that edge to HSE06's. Only the nearest neighbours are listed, so longer bonds may be left out. HSE06 often makes so wide a gap too narrow, by a few tenths of an eV or, in the widest, by over 2 eV, so levels may lie further from one edge or both than is given, and one just inside the true gap may be missed. The edges' error also passes into the formation energies of charged states, and of those with a shallow or localised carrier."]}, "run_times": {"this_property": ["Our DFT code, r²SCAN single point, 2 runs (12 atoms): 9 s (36 k-points) and 17 s (126 k-points) on 4 vCPUs (AMD EPYC).", "Our DFT code, r²SCAN single point with band energies, 2 runs (12 atoms, 36 k-points): 8 s (bands at 56 k-points) and 12 s (bands at 95 k-points) on 16 vCPUs (AMD EPYC).", "Our DFT code, r²SCAN single point with band energies, 3 runs (12 atoms): from 13 s (36 k-points, bands at 30 k-points) to 17 s (60 k-points, bands at 4 k-points) on 4 vCPUs (AMD EPYC), summing to 46 s.", "Our DFT code, HSE06 single point with band energies (12 atoms, 45 k-points, bands at 6 k-points): 2.6 min on 16 vCPUs (AMD EPYC).", "Our DFT code, r²SCAN DFPT Γ-point phonons, permittivity and Born charges with their ground state (12 atoms, 60 k-points, further k-points of its own for the field's response): 53 s on 16 vCPUs (AMD EPYC).", "pydefect, finite-size charge corrections, 25 runs: 2 to 3 s each on 4 vCPUs, summing to 51 s.", "Its runs, timed or not, include those on the perfect crystal, and any on an element, but not those behind its hull of competing phases."]}}